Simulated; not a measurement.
{"formula": "Pb3O2(SO3)", "space_group": "Cmc2_1", "property": "relaxed structure and formation energy", "method": {"name": "r²SCAN+rVV10", "program": "dft", "known_error": "On layered crystals in our tests, it missed measured formation enthalpies by 0.08 eV per atom and volumes by 1.9% on average. Its competing phases and elements may have used any of our builds. Put on one zero, their energies agreed within 0.13 meV per atom in nine of ten, but about one magnetic run in fifty ended in another state."}, "notes": ["A learned potential took the relaxation's first steps, and DFT finished it. No distortion of lower symmetry was looked for, except any that an order of spins or orbitals brings, so the crystal may be unstable against one.", "The values with spin–orbit coupling rest on a further run, with no atom moved. All the others leave it out. In our tests on four compounds of Pb, formation energies lay 0.12 eV per atom below measured enthalpies on average without the coupling, and 0.03 below with it.", "The hull is built from a list of measured and predicted phases of these elements, in the same method. Most of those were relaxed by a learned potential and then loosely by DFT, which in a few left the potential's cell as it was.", "Without spin–orbit coupling, which lowers free atoms of Tl, Pb, Bi and Po, the cohesive energy is too high.", "A label such as Pb1 counts that element's sites, in the structure's order.", "The formation energy is relative to fcc Pb, orthorhombic S₈ and O₂ molecules.", "Our list of phases has no other structure of this formula, so none was compared.", "The gap in r²SCAN+rVV10 is typically 20 to 30% too narrow, by our tests.", "With spin–orbit coupling a gap in r²SCAN+rVV10 is usually too narrow, so it needn't be nearer the real one than the gap without."], "values": {"formation_energy_eV_per_atom": -1.378, "energy_above_hull_meV_per_atom": 59, "cohesive_energy_eV_per_atom": 4.34, "band_gap_eV": 3.09, "gap_is_direct": false, "least_direct_gap_eV": 3.11, "density_g_per_cm3": 7.87, "volume_Å3_per_atom": 17.19, "magnetic_order": "none", "formation_energy_with_spin_orbit_eV_per_atom": -1.292, "band_gap_with_spin_orbit_eV": 2.81, "least_direct_gap_with_spin_orbit_eV": 2.86, "dimensions_of_bonding": 2, "is_polar": true, "nearest_neighbours_Å": {"S–O": 1.53, "Pb–O": 2.2}, "neighbours": {"Pb1": "5 O (2 at 2.33, 2 at 2.40 and 1 at 3.00 Å) [1 more O at 3.17 Å]", "Pb2": "5 O (3 at 2.20 to 2.44 and 2 at 2.79 to 2.87 Å)", "S": "3 O (1 at 1.53 and 2 at 1.54 Å)", "O1": "1 S at 1.53 Å and 3 Pb (2 at 2.87 and 1 at 3.00 Å)", "O2": "1 S at 1.54 Å and 2 Pb at 2.44 and 2.79 Å", "O3": "4 Pb at 2.20 to 2.40 Å"}, "shortest_distances_of_other_pairs_Å": {"Pb–Pb": 3.59}, "lowest_mixture_of_other_formulas": [{"formula": "Pb5O4(SO4)", "space_group": "P2_1/c", "share_of_atoms": 0.648, "formation_energy_eV_per_atom": -1.444, "structure_is_from": "the Materials Project"}, {"formula": "Pb2O(SO4)", "space_group": "C2/m", "share_of_atoms": 0.296, "formation_energy_eV_per_atom": -1.566, "structure_is_from": "the Materials Project"}, {"formula": "PbS", "space_group": "Fm-3m", "share_of_atoms": 0.056, "formation_energy_eV_per_atom": -0.671, "structure_is_from": "the Materials Project"}], "energy_above_that_mixture_meV_per_atom": 59}, "structure": {"cell": {"a": 10.174, "b": 10.622, "c": 5.728}, "sites": [["Pb", "4a", 0, 0.118, 0], ["Pb", "8b", 0.2436, 0.3865, -0.002], ["S", "4a", 0, 0.3638, 0.4426], ["O", "4a", 0, 0.2252, 0.5156], ["O", "8b", 0.1213, 0.4198, 0.5661], ["O", "8b", 0.1385, 0.0018, 0.7567]], "relaxed_in": "r²SCAN+rVV10", "before_relaxation": {"source": "a guess, made by putting other elements into another crystal's structure, and relaxing or resizing it with learned potentials", "space_group": "Cmc2_1", "cell": {"a": 10.213, "b": 10.904, "c": 5.796}, "sites": [["Pb", "4a", 0, 0.1147, 0], ["Pb", "8b", 0.2413, 0.3909, 0.0007], ["S", "4a", 0, 0.362, 0.4585], ["O", "4a", 0, 0.2289, 0.5379], ["O", "8b", 0.1205, 0.4201, 0.5767], ["O", "8b", 0.1396, 0.0034, 0.7618]]}}, "notes_on_the_results": {"notes": ["Through its 5 O, Pb1 shares edges with 6 Pb, and corners with 2 Pb (Pb–O–Pb 114°) and 1 S. Through its 5 O, Pb2 shares edges with 4 Pb, and corners with 2 Pb (Pb–O–Pb 114 to 131°) and 3 S. Through its 3 O, S shares corners with 7 Pb.", "The strongest bonds, judged by their lengths, form layers, and the shortest contact between those is Pb–O at 2.87 Å.", "The relaxed crystal is itself among the listed phases, one built by analogy with a form of Pb₃SeO₅.", "No moments survive from a start with parallel spins.", "The band gap is indirect, from a point near k = (0.63, 0.05, 0) to a point near k = (0.12, 0, 0). The least direct gap lies at a point near k = (0.12, 0, 0). Here k is in the reciprocal axes of the conventional cell."]}, "run_times": {"relaxation_and_ground_state": ["The learned potential PET-MAD, first guess at the structure, which DFT may not use (18 atoms): 9 s on 4 vCPUs (Intel Xeon).", "r²SCAN+rVV10 single point, 2 runs (18 atoms): 13 s (24 k-points) and 46 s (36 k-points, spin-polarised) on 4 vCPUs (Intel Xeon).", "r²SCAN+rVV10 relaxation, 2 runs (18 atoms): 22 s (128 k-points, 2 steps) and 24 s (36 k-points, 9 steps) on 16 vCPUs (Intel Xeon).", "r²SCAN+rVV10 single point with band energies (18 atoms, 36 k-points, bands at 53 k-points): 19 s on 16 vCPUs (Intel Xeon).", "r²SCAN+rVV10 single point with band energies, 2 runs (18 atoms, 36 k-points): 26 s (bands at 17 k-points) and 41 s (bands at 14 k-points) on 4 vCPUs (Intel Xeon).", "r²SCAN+rVV10+SOC single point with band energies, 2 runs (18 atoms, 24 k-points): 13 s (bands at 11 k-points) and 17 s (with a search for the band edges over many further k-points) on 16 vCPUs (Intel Xeon).", "Together these used 34 vCPU-minutes."]}}